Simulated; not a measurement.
{"formula": "Ba2AlSbAs", "space_group": "P2_1/m", "property": "orbital make-up of the electronic states", "method": {"name": "r²SCAN+rVV10, with Löwdin's projections of the states", "program": "our DFT code", "known_error": "In our tests on 61 crystals, our DFT code and VASP agreed within 0.05 eV on a centre and 1 point on a share nine times in ten, but another choice of orbitals often changes a share by 10 to 60% of itself, and typically moves a centre by 0.1 eV, or by 0.3 for an early metal's d and 0.7 for a metal's p."}, "notes": ["Our DFT code projects the states on free atoms' orbitals, made orthogonal by Löwdin's method, and our own script averages over energy, so counts and shares are approximate.", "A shell's centre is the mean energy of the middle 80% of its filled states, over all its element's atoms, and its marks are the means around their 10% and 90% points. Its count includes its share of the bonds, so a formally empty shell has one too.", "Energies are from the Fermi level, and states are counted down to −17 eV. A shell may have gaps between its marks, so its centre is a mean and needn't be a level. Weight in a distant band can pull a mark far out, and the centre too.", "Densities of states are of both spins, and are converged to about 5%, except beside narrow peaks and in dips. Those at the Fermi level are averaged over about 0.1 eV, so beside a steep edge they take in its tail.", "The rest of the states lies in shells that aren't named, such as most elements' outer s, or in no orbital, as between the atoms. Most metals' empty p shells aren't projected on, so their neighbours' counts and shares take in part of that weight.", "The empty d shell of Ba is projected on for the shares, and not for the counts.", "The d shell of Ba is wide enough to take in part of the neighbours' states, so its weight at the Fermi level can be too high.", "These states are calculated without spin–orbit coupling, which would split Ba 5p and Sb 5p."], "structure": {"cell": {"a": 7.723, "b": 4.564, "c": 10.414, "beta": 107.51}, "sites": [["Ba", "2e", 0.2067, 0.25, 0.3997], ["Ba", "2e", 0.2468, 0.25, 0.9775], ["Al", "2e", 0.5151, 0.25, 0.7372], ["Sb", "2e", 0.6823, 0.25, 0.298], ["As", "2e", 0.8335, 0.25, 0.8258]], "relaxed_in": "r²SCAN+rVV10", "starting_structure": "a calculated one from the Alexandria database"}, "values": {"filled_shells": {"Ba 5p": {"electrons_per_atom": 6.0, "centre_eV": -14.11, "lower_mark_eV": -14.4, "upper_mark_eV": -13.5}, "Al 3p": {"electrons_per_atom": 2.4, "centre_eV": null, "lower_mark_eV": null, "upper_mark_eV": -0.3}, "Sb 5s": {"electrons_per_atom": 1.6, "centre_eV": -9.76, "lower_mark_eV": -10.4, "upper_mark_eV": -6.5}, "Sb 5p": {"electrons_per_atom": 4.2, "centre_eV": -2.8, "lower_mark_eV": -5.1, "upper_mark_eV": -1.8}, "As 4s": {"electrons_per_atom": 1.7, "centre_eV": -10.58, "lower_mark_eV": -12.4, "upper_mark_eV": -7.6}, "As 4p": {"electrons_per_atom": 4.6, "centre_eV": -2.38, "lower_mark_eV": -4.8, "upper_mark_eV": -1.6}}, "states_at_the_fermi_level_per_eV_per_atom": 0.36, "mean_states_per_eV_per_atom_in_ranges_from_the_fermi_level": {"−1.5 to 0 eV": 0.16, "−0.3 to 0 eV": 0.36, "0 to 0.3 eV": 0.44, "0 to 1.5 eV": 0.48}, "shares_at_the_fermi_level_percent": {"Ba 5d": 49, "Al 3p": 24, "Sb 5p": 8, "As 4p": 6, "Sb 5s": 3, "the rest": 9}, "states_at_the_fermi_level_per_eV_per_atom_of_its_element": {"Ba 5d": 0.45, "Al 3p": 0.43, "Sb 5s": 0.05, "Sb 5p": 0.15, "As 4s": 0.004, "As 4p": 0.11}}, "ground_state": {"method": "r²SCAN+rVV10", "program": "our DFT code", "energy_above_hull_meV_per_atom": 121, "magnetic_order": "none"}, "notes_on_the_results": {"notes": ["Part of Al 3p lies far down, among the s bands, which pull its lower mark down to −10.8 eV, and can pull its centre too, which comes out at −3.81 eV, so neither is given as a value.", "Within 1.5 eV of the Fermi level the density of states, per eV and atom and averaged over about 0.1 eV, is highest (0.74) at +0.75 eV. It stays above half of that from +0.03 to +1.33 eV. Unaveraged, it is under 0.002, as in a gap or a very light band, from about −1.19 to −0.59 eV."]}, "run_times": {"this_property": ["Our DFT code, r²SCAN+rVV10 single point with density of states, 2 runs (10 atoms, 160 k-points, 945-point k-mesh for the density of states): 78 s to 1.7 min each on 16 vCPUs (Intel Xeon).", "Of these, the runs added for the analysis of the shells (methods run: r²SCAN+rVV10) used 21 vCPU-minutes.", "Of these, the runs added for the analysis of the Fermi level (methods run: r²SCAN+rVV10) used 27 vCPU-minutes.", "A calculation may also rest on runs that weren't added for it."]}}